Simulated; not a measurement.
{"series": "recombinative desorption, as the face changes (reaction: H* + H* → H₂(g); crystal: Si; cover of the other sites: H; site's atoms: Si and Ge)", "what_changes": "the face", "about": "These values are gathered from the members' own records, and the series may have further members that aren't given here. A pair of members is compared in the methods that have both. The methods disagree on it if two put it in opposite orders, each by more than any stated margin, and it's otherwise too close to tell if one is within that margin. Signs are counted likewise. A percentage is null where the mean size is within the margin. Agreement between methods doesn't show that they're right.", "quantities": [{"quantity": "the barrier from the lowest earlier minimum on the surface to the saddle, in eV", "methods_and_checks": [{"for": ["(001)-2×1 with rebonded SB steps, at two neighbouring rebonded atoms at a step's foot (Si–H and Ge–H)", "(111), at two neighbouring top atoms (Si–H and Ge–H)"], "about": "Plane-wave PAW DFT on slabs in the DFT code, with no zero-point terms. A learned potential proposed the structures, r²SCAN+rVV10 converged them, and any other method is a single point on those. This sort of step missed our check against measurements. Against 6 measured barriers to the desorption of H₂ from Si, Ge and diamond, and of HCl and HBr from Ge, with zero-point terms added and the lowest of our mechanisms for each, r²SCAN+rVV10 was off by 0.33 eV on average (15% of their mean size), and too high in 4. On the same structures the error was 0.34 eV (15%) in HSE06-D3(BJ), 0.43 eV (19%) in rev-vdW-DF2, 0.49 eV (21%) in RPBE. Of 8 differences over 0.3 eV between those cases, r²SCAN+rVV10 had the right sign in 8, and was off by 0.63 eV (39%) on average. Most of the references rest on desorption peaks with an assumed prefactor, and are uncertain by about 15%. The largest misses, on diamond, are each for one mechanism. RPBE has no dispersion term, so can put a state that dispersion binds, as it does a large adsorbed molecule, far too high. The methods' agreement is therefore also counted without it."}, {"for": ["(001)-2×1 with unrebonded SB steps, at two neighbouring atoms of a step's edge (Si–H and Ge–H)", "(001)-2×1, at the two atoms of one dimer (Si–H and Ge–H)", "(110), at two bonded surface atoms (Si–H and Ge–H)"], "about": "Plane-wave PAW DFT on slabs in the DFT code, with no zero-point terms. A learned potential proposed the structures, r²SCAN+rVV10 converged them, and any other method is a single point on those. This sort of step missed our check against measurements. Against 6 measured barriers to the desorption of H₂ from Si, Ge and diamond, and of HCl and HBr from Ge, with zero-point terms added and the lowest of our mechanisms for each, r²SCAN+rVV10 was off by 0.33 eV on average (15% of their mean size), and too high in 4. On the same structures the error was 0.34 eV (15%) in HSE06-D3(BJ), 0.43 eV (19%) in rev-vdW-DF2, 0.49 eV (21%) in RPBE. Of 8 differences over 0.3 eV between those cases, r²SCAN+rVV10 had the right sign in 8, and was off by 0.63 eV (39%) on average. Most of the references rest on desorption peaks with an assumed prefactor, and are uncertain by about 15%. The largest misses, on diamond, are each for one mechanism. RPBE has no dispersion term, so can put a state that dispersion binds, as it does a large adsorbed molecule, far too high. The methods' agreement is therefore also counted without it. A value “on a cluster” is a hybrid's on the slab, corrected to the named method on a cluster that is cut from it, and so isn't independent of that hybrid's."}], "members": [{"member": "(001)-2×1 with rebonded SB steps, at two neighbouring rebonded atoms at a step's foot (Si–H and Ge–H)", "r²SCAN+rVV10": 2.0, "HSE06-D3(BJ)": 1.99, "rev-vdW-DF2": 1.69, "RPBE": 1.74}, {"member": "(001)-2×1 with unrebonded SB steps, at two neighbouring atoms of a step's edge (Si–H and Ge–H)", "note": "Its own record lists a doubt.", "r²SCAN+rVV10": 2.21, "HSE06-D3(BJ)": 2.19, "rev-vdW-DF2": 1.89, "RPBE": 1.96, "ωB97M-V on a cluster": 2.49}, {"member": "(001)-2×1, at the two atoms of one dimer (Si–H and Ge–H)", "note": "Its own record lists a doubt.", "r²SCAN+rVV10": 2.28, "CCSD(T) on a cluster": 2.54, "HSE06-D3(BJ)": 2.28, "rev-vdW-DF2": 2.07, "RPBE": 2.09, "ωB97M-V": 2.53}, {"member": "(110), at two bonded surface atoms (Si–H and Ge–H)", "note": "Its own record lists a doubt.", "r²SCAN+rVV10": 2.43, "CCSD(T) on a cluster": 2.67, "HSE06-D3(BJ)": 2.45, "rev-vdW-DF2": 2.21, "RPBE": 2.23, "ωB97M-V on a cluster": 2.63}, {"member": "(111), at two neighbouring top atoms (Si–H and Ge–H)", "r²SCAN+rVV10": 2.14, "HSE06-D3(BJ)": 2.16, "rev-vdW-DF2": 1.88, "RPBE": 1.95}], "agreement": {"margin": 0.03, "all methods but RPBE and ωB97M-V on a cluster and CCSD(T) on a cluster": {"on_each_member's_sign": {"agree": 5, "disagree": 0}, "on_each_pair's_order": {"agree": 9, "disagree": 0, "too_close_to_tell": 1}}, "all methods": {"on_each_member's_sign": {"agree": 5, "disagree": 0}, "on_each_pair's_order": {"agree": 9, "disagree": 0, "too_close_to_tell": 1}}, "HSE06-D3(BJ) against r²SCAN+rVV10": {"on_each_member's_sign": {"agree": 5, "disagree": 0}, "on_each_pair's_order": {"agree": 9, "disagree": 0, "too_close_to_tell": 1}, "mean_difference": 0.002, "mean_absolute_difference_as_percent_of_the_mean_size": 0.6, "mean_absolute_difference_in_changes_between_members_as_percent_of_their_mean_size": 11.0}, "rev-vdW-DF2 against r²SCAN+rVV10": {"on_each_member's_sign": {"agree": 5, "disagree": 0}, "on_each_pair's_order": {"agree": 9, "disagree": 0, "too_close_to_tell": 1}, "mean_difference": -0.264, "mean_absolute_difference_as_percent_of_the_mean_size": 11.9, "mean_absolute_difference_in_changes_between_members_as_percent_of_their_mean_size": 31.0}, "RPBE against r²SCAN+rVV10": {"on_each_member's_sign": {"agree": 5, "disagree": 0}, "on_each_pair's_order": {"agree": 9, "disagree": 0, "too_close_to_tell": 1}, "mean_difference": -0.218, "mean_absolute_difference_as_percent_of_the_mean_size": 9.9, "mean_absolute_difference_in_changes_between_members_as_percent_of_their_mean_size": 20.0}, "ωB97M-V on a cluster against r²SCAN+rVV10": {"on_each_member's_sign": {"agree": 2, "disagree": 0}, "on_each_pair's_order": {"agree": 1, "disagree": 0}, "mean_difference": 0.24, "mean_absolute_difference_as_percent_of_the_mean_size": 10.3, "mean_absolute_difference_in_changes_between_members_as_percent_of_their_mean_size": 36.4}, "CCSD(T) on a cluster against r²SCAN+rVV10": {"on_each_member's_sign": {"agree": 2, "disagree": 0}, "on_each_pair's_order": {"agree": 1, "disagree": 0}, "mean_difference": 0.25, "mean_absolute_difference_as_percent_of_the_mean_size": 10.6, "mean_absolute_difference_in_changes_between_members_as_percent_of_their_mean_size": 13.3}}}, {"quantity": "the largest rise on the whole way from the reactants to the products, any desorption included, in eV", "methods_and_checks": [{"for": ["(001)-2×1 with rebonded SB steps, at two neighbouring rebonded atoms at a step's foot (Si–H and Ge–H)", "(111), at two neighbouring top atoms (Si–H and Ge–H)"], "about": "Plane-wave PAW DFT on slabs in the DFT code, with no zero-point terms. A learned potential proposed the structures, r²SCAN+rVV10 converged them, and any other method is a single point on those. This sort of step missed our check against measurements. Against 6 measured barriers to the desorption of H₂ from Si, Ge and diamond, and of HCl and HBr from Ge, with zero-point terms added and the lowest of our mechanisms for each, r²SCAN+rVV10 was off by 0.33 eV on average (15% of their mean size), and too high in 4. On the same structures the error was 0.34 eV (15%) in HSE06-D3(BJ), 0.43 eV (19%) in rev-vdW-DF2, 0.49 eV (21%) in RPBE. Of 8 differences over 0.3 eV between those cases, r²SCAN+rVV10 had the right sign in 8, and was off by 0.63 eV (39%) on average. Most of the references rest on desorption peaks with an assumed prefactor, and are uncertain by about 15%. The largest misses, on diamond, are each for one mechanism. RPBE has no dispersion term, so can put a state that dispersion binds, as it does a large adsorbed molecule, far too high. The methods' agreement is therefore also counted without it."}, {"for": ["(001)-2×1 with unrebonded SB steps, at two neighbouring atoms of a step's edge (Si–H and Ge–H)", "(001)-2×1, at the two atoms of one dimer (Si–H and Ge–H)", "(110), at two bonded surface atoms (Si–H and Ge–H)"], "about": "Plane-wave PAW DFT on slabs in the DFT code, with no zero-point terms. A learned potential proposed the structures, r²SCAN+rVV10 converged them, and any other method is a single point on those. This sort of step missed our check against measurements. Against 6 measured barriers to the desorption of H₂ from Si, Ge and diamond, and of HCl and HBr from Ge, with zero-point terms added and the lowest of our mechanisms for each, r²SCAN+rVV10 was off by 0.33 eV on average (15% of their mean size), and too high in 4. On the same structures the error was 0.34 eV (15%) in HSE06-D3(BJ), 0.43 eV (19%) in rev-vdW-DF2, 0.49 eV (21%) in RPBE. Of 8 differences over 0.3 eV between those cases, r²SCAN+rVV10 had the right sign in 8, and was off by 0.63 eV (39%) on average. Most of the references rest on desorption peaks with an assumed prefactor, and are uncertain by about 15%. The largest misses, on diamond, are each for one mechanism. RPBE has no dispersion term, so can put a state that dispersion binds, as it does a large adsorbed molecule, far too high. The methods' agreement is therefore also counted without it. A value “on a cluster” is a hybrid's on the slab, corrected to the named method on a cluster that is cut from it, and so isn't independent of that hybrid's."}], "members": [{"member": "(001)-2×1 with rebonded SB steps, at two neighbouring rebonded atoms at a step's foot (Si–H and Ge–H)", "r²SCAN+rVV10": 2.01, "HSE06-D3(BJ)": 2.04, "rev-vdW-DF2": 1.87, "RPBE": 1.74}, {"member": "(001)-2×1 with unrebonded SB steps, at two neighbouring atoms of a step's edge (Si–H and Ge–H)", "note": "Its own record lists a doubt.", "r²SCAN+rVV10": 2.21, "HSE06-D3(BJ)": 2.19, "rev-vdW-DF2": 1.94, "RPBE": 1.96, "ωB97M-V on a cluster": 2.49}, {"member": "(001)-2×1, at the two atoms of one dimer (Si–H and Ge–H)", "note": "Its own record lists a doubt.", "r²SCAN+rVV10": 2.28, "CCSD(T) on a cluster": 2.54, "HSE06-D3(BJ)": 2.28, "rev-vdW-DF2": 2.07, "RPBE": 2.09, "ωB97M-V": 2.53}, {"member": "(110), at two bonded surface atoms (Si–H and Ge–H)", "note": "Its own record lists a doubt.", "r²SCAN+rVV10": 2.43, "CCSD(T) on a cluster": 2.67, "HSE06-D3(BJ)": 2.45, "rev-vdW-DF2": 2.21, "RPBE": 2.23, "ωB97M-V on a cluster": 2.63}, {"member": "(111), at two neighbouring top atoms (Si–H and Ge–H)", "r²SCAN+rVV10": 2.14, "HSE06-D3(BJ)": 2.16, "rev-vdW-DF2": 1.97, "RPBE": 1.95}], "agreement": {"margin": 0.03, "all methods but RPBE and ωB97M-V on a cluster and CCSD(T) on a cluster": {"on_each_member's_sign": {"agree": 5, "disagree": 0}, "on_each_pair's_order": {"agree": 9, "disagree": 0, "too_close_to_tell": 1}}, "all methods": {"on_each_member's_sign": {"agree": 5, "disagree": 0}, "on_each_pair's_order": {"agree": 9, "disagree": 0, "too_close_to_tell": 1}}, "HSE06-D3(BJ) against r²SCAN+rVV10": {"on_each_member's_sign": {"agree": 5, "disagree": 0}, "on_each_pair's_order": {"agree": 9, "disagree": 0, "too_close_to_tell": 1}, "mean_difference": 0.01, "mean_absolute_difference_as_percent_of_the_mean_size": 0.8, "mean_absolute_difference_in_changes_between_members_as_percent_of_their_mean_size": 12.2}, "rev-vdW-DF2 against r²SCAN+rVV10": {"on_each_member's_sign": {"agree": 5, "disagree": 0}, "on_each_pair's_order": {"agree": 9, "disagree": 0, "too_close_to_tell": 1}, "mean_difference": -0.202, "mean_absolute_difference_as_percent_of_the_mean_size": 9.1, "mean_absolute_difference_in_changes_between_members_as_percent_of_their_mean_size": 31.6}, "RPBE against r²SCAN+rVV10": {"on_each_member's_sign": {"agree": 5, "disagree": 0}, "on_each_pair's_order": {"agree": 9, "disagree": 0, "too_close_to_tell": 1}, "mean_difference": -0.22, "mean_absolute_difference_as_percent_of_the_mean_size": 9.9, "mean_absolute_difference_in_changes_between_members_as_percent_of_their_mean_size": 22.4}, "ωB97M-V on a cluster against r²SCAN+rVV10": {"on_each_member's_sign": {"agree": 2, "disagree": 0}, "on_each_pair's_order": {"agree": 1, "disagree": 0}, "mean_difference": 0.24, "mean_absolute_difference_as_percent_of_the_mean_size": 10.3, "mean_absolute_difference_in_changes_between_members_as_percent_of_their_mean_size": 36.4}, "CCSD(T) on a cluster against r²SCAN+rVV10": {"on_each_member's_sign": {"agree": 2, "disagree": 0}, "on_each_pair's_order": {"agree": 1, "disagree": 0}, "mean_difference": 0.25, "mean_absolute_difference_as_percent_of_the_mean_size": 10.6, "mean_absolute_difference_in_changes_between_members_as_percent_of_their_mean_size": 13.3}}}, {"quantity": "the reaction energy, in eV", "methods_and_checks": [{"for": ["(001)-2×1 with rebonded SB steps, at two neighbouring rebonded atoms at a step's foot (Si–H and Ge–H)", "(111), at two neighbouring top atoms (Si–H and Ge–H)"], "about": "Plane-wave PAW DFT on slabs in the DFT code, with no zero-point terms. A learned potential proposed the structures, r²SCAN+rVV10 converged them, and any other method is a single point on those. This sort of step missed our check against measurements. Against 6 measured barriers to the desorption of H₂ from Si, Ge and diamond, and of HCl and HBr from Ge, with zero-point terms added and the lowest of our mechanisms for each, r²SCAN+rVV10 was off by 0.33 eV on average (15% of their mean size), and too high in 4. On the same structures the error was 0.34 eV (15%) in HSE06-D3(BJ), 0.43 eV (19%) in rev-vdW-DF2, 0.49 eV (21%) in RPBE. Of 8 differences over 0.3 eV between those cases, r²SCAN+rVV10 had the right sign in 8, and was off by 0.63 eV (39%) on average. Most of the references rest on desorption peaks with an assumed prefactor, and are uncertain by about 15%. The largest misses, on diamond, are each for one mechanism. RPBE has no dispersion term, so can put a state that dispersion binds, as it does a large adsorbed molecule, far too high. The methods' agreement is therefore also counted without it."}, {"for": ["(001)-2×1 with unrebonded SB steps, at two neighbouring atoms of a step's edge (Si–H and Ge–H)", "(001)-2×1, at the two atoms of one dimer (Si–H and Ge–H)", "(110), at two bonded surface atoms (Si–H and Ge–H)"], "about": "Plane-wave PAW DFT on slabs in the DFT code, with no zero-point terms. A learned potential proposed the structures, r²SCAN+rVV10 converged them, and any other method is a single point on those. This sort of step missed our check against measurements. Against 6 measured barriers to the desorption of H₂ from Si, Ge and diamond, and of HCl and HBr from Ge, with zero-point terms added and the lowest of our mechanisms for each, r²SCAN+rVV10 was off by 0.33 eV on average (15% of their mean size), and too high in 4. On the same structures the error was 0.34 eV (15%) in HSE06-D3(BJ), 0.43 eV (19%) in rev-vdW-DF2, 0.49 eV (21%) in RPBE. Of 8 differences over 0.3 eV between those cases, r²SCAN+rVV10 had the right sign in 8, and was off by 0.63 eV (39%) on average. Most of the references rest on desorption peaks with an assumed prefactor, and are uncertain by about 15%. The largest misses, on diamond, are each for one mechanism. RPBE has no dispersion term, so can put a state that dispersion binds, as it does a large adsorbed molecule, far too high. The methods' agreement is therefore also counted without it. A value “on a cluster” is a hybrid's on the slab, corrected to the named method on a cluster that is cut from it, and so isn't independent of that hybrid's."}], "members": [{"member": "(001)-2×1 with rebonded SB steps, at two neighbouring rebonded atoms at a step's foot (Si–H and Ge–H)", "r²SCAN+rVV10": 2.01, "HSE06-D3(BJ)": 2.04, "rev-vdW-DF2": 1.87, "RPBE": 1.72}, {"member": "(001)-2×1 with unrebonded SB steps, at two neighbouring atoms of a step's edge (Si–H and Ge–H)", "note": "Its own record lists a doubt.", "r²SCAN+rVV10": 2.01, "HSE06-D3(BJ)": 2.06, "rev-vdW-DF2": 1.94, "RPBE": 1.73}, {"member": "(001)-2×1, at the two atoms of one dimer (Si–H and Ge–H)", "note": "Its own record lists a doubt.", "r²SCAN+rVV10": 1.84, "CCSD(T) on a cluster": 1.92, "HSE06-D3(BJ)": 1.83, "rev-vdW-DF2": 1.52, "RPBE": 1.39, "ωB97M-V": 2.0}, {"member": "(110), at two bonded surface atoms (Si–H and Ge–H)", "note": "Its own record lists a doubt.", "r²SCAN+rVV10": 1.85, "CCSD(T) on a cluster": 1.88, "HSE06-D3(BJ)": 1.85, "rev-vdW-DF2": 1.52, "RPBE": 1.37, "ωB97M-V on a cluster": 1.93}, {"member": "(111), at two neighbouring top atoms (Si–H and Ge–H)", "r²SCAN+rVV10": 2.04, "HSE06-D3(BJ)": 2.07, "rev-vdW-DF2": 1.97, "RPBE": 1.8}], "agreement": {"margin": 0.03, "all methods but RPBE and CCSD(T) on a cluster and ωB97M-V on a cluster": {"on_each_member's_sign": {"agree": 5, "disagree": 0}, "on_each_pair's_order": {"agree": 6, "disagree": 0, "too_close_to_tell": 4}}, "all methods": {"on_each_member's_sign": {"agree": 5, "disagree": 0}, "on_each_pair's_order": {"agree": 6, "disagree": 0, "too_close_to_tell": 4}}, "HSE06-D3(BJ) against r²SCAN+rVV10": {"on_each_member's_sign": {"agree": 5, "disagree": 0}, "on_each_pair's_order": {"agree": 6, "disagree": 0, "too_close_to_tell": 4}, "mean_difference": 0.02, "mean_absolute_difference_as_percent_of_the_mean_size": 1.2, "mean_absolute_difference_in_changes_between_members_as_percent_of_their_mean_size": 26.8}, "rev-vdW-DF2 against r²SCAN+rVV10": {"on_each_member's_sign": {"agree": 5, "disagree": 0}, "on_each_pair's_order": {"agree": 6, "disagree": 0, "too_close_to_tell": 4}, "mean_difference": -0.186, "mean_absolute_difference_as_percent_of_the_mean_size": 9.5, "mean_absolute_difference_in_changes_between_members_as_percent_of_their_mean_size": 137.5}, "RPBE against r²SCAN+rVV10": {"on_each_member's_sign": {"agree": 5, "disagree": 0}, "on_each_pair's_order": {"agree": 6, "disagree": 0, "too_close_to_tell": 4}, "mean_difference": -0.348, "mean_absolute_difference_as_percent_of_the_mean_size": 17.8, "mean_absolute_difference_in_changes_between_members_as_percent_of_their_mean_size": 116.1}, "CCSD(T) on a cluster against r²SCAN+rVV10": {"on_each_member's_sign": {"agree": 2, "disagree": 0}, "on_each_pair's_order": {"agree": 0, "disagree": 0, "too_close_to_tell": 1}, "mean_difference": 0.055, "mean_absolute_difference_as_percent_of_the_mean_size": 3.0, "mean_absolute_difference_in_changes_between_members_as_percent_of_their_mean_size": null}}}]}